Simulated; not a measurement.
{"formula": "PbZr3O8", "space_group": "I-42m", "property": "large polarons", "method": {"name": "r²SCAN, by Fröhlich's model and Feynman's solution of it, from the band masses, the Born charges and the vibrations at Γ", "program": "dft", "known_error": "In our tests on six simple semiconductors and halides, the electrons' coupling lay within 20% of the value that follows from measurements in five (listed by Devreese, arXiv:cond-mat/0004497) and was half of it in CuCl (whose measured phonon we took from memory), and holes, edges of d or f bands and compounds of Pb, Bi or Po weren't tested."}, "notes": ["Spin–orbit coupling is left out. Where an edge is made of the levels of Pb, other than s levels, it can change that carrier's mass severalfold, and the other values change with the mass.", "Masses are in electron masses, at the polar phonons' energy from each band edge, and α is the Fröhlich coupling. The model leaves out short-range forces, which can trap a carrier whatever its α.", "Here k is in the reciprocal vectors of the cell that is given.", "The remaining notes are on the crystal's structure and ground state.", "The gap in r²SCAN is typically 20 to 30% too narrow, by our tests."], "structure": {"cell": {"a": 5.143, "c": 10.653}, "sites": [["Pb", "2a", 0, 0, 0], ["Zr", "2b", 0, 0, 0.5], ["Zr", "4d", 0, 0.5, 0.25], ["O", "8i", 0.2284, 0.2284, 0.3429], ["O", "8i", 0.2474, 0.2474, 0.0982]], "relaxed_in": "r²SCAN", "starting_structure": "a guess, made by putting other elements into another crystal's structure, and relaxing or resizing it with learned potentials"}, "values": {"electron_frohlich_coupling": 2.65, "electron_polaron_binding_meV": 155, "electron_polaron_mass_m_e": 1.6, "hole_frohlich_coupling": null, "hole_polaron_binding_meV": null, "hole_polaron_mass_m_e": null, "mean_longitudinal_polar_phonon_meV": 56}, "ground_state": {"method": "r²SCAN", "program": "dft", "energy_above_hull_meV_per_atom": 45, "magnetic_order": "none"}, "notes_on_the_results": {"notes": ["ε∞ is 5.50 and ε₀ is 74.4, and 1/ε∞ − 1/ε₀, as a mean over directions, is 0.167. The longitudinal polar modes that screen most lie between 21 and 87 meV. One mean stands for them only roughly.", "Electrons, at Γ: the conductivity mass is 0.95, and α uses ⟨√m⟩² = 0.95. Summed over the polar modes, α is 2.65, and with a mean phonon of 57 meV the length √(ħ/2mω) is 8.4 Å. The polaron is bound by 155 meV, and its mass is 1.6.", "Holes, at the zone-boundary point k = (0, 0, 1): the conductivity mass is 3.0, and α uses ⟨√m⟩² = 3.1. Summed over the polar modes, α is 4.78, and with a mean phonon of 56 meV the length √(ħ/2mω) is 4.7 Å. The polaron is bound by 289 meV, and its mass is 12. So heavy a carrier, with so short a length, may really be a small polaron, which this model doesn't describe. None of these numbers for the holes counts as a value, since their band is so far from a parabola that the fitted conductivity mass may be far too light, and since in r²SCAN another valley at Γ, or a flat stretch of the band, lies within 0.05 eV of their edge, and the model leaves that out."]}, "run_times": {"this_property": ["r²SCAN DFPT Γ-point phonons, permittivity and Born charges with their ground state (12 atoms, 147 k-points, further k-points of its own for the field's response): 35 s on 16 vCPUs (AMD EPYC).", "r²SCAN single point with band energies, 4 runs (12 atoms, 75 k-points): from 7 s (bands at 3 k-points) to 13 s (bands at 49 k-points) on 4 vCPUs (AMD EPYC), summing to 37 s.", "Together these used 12 vCPU-minutes."]}}